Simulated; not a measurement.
{"formula": "Si2ON2", "space_group": "Cmc2_1", "property": "point defect", "of": {"defect": "O on N's site"}, "method": {"name": "r²SCAN supercell at one k-point, searched from several starting structures in PBEsol, corrected for its size, and set against HSE06's band edges, with the energies of the states that are stable or nearly so from a larger supercell of 160 atoms", "program": "VASP 6.6.1, with our DFT code for the band edges and the permittivity, and pydefect 0.10.1 for the correction", "known_error": "This sort of defect wasn't checked systematically, but donors' levels deeper than 0.1 eV were 0.4 eV from measured ones on average, and anion vacancies' 0.6 eV; formation energies were 0.5 eV off for Schottky and Frenkel pairs, nearly all in halides, and a like calculation of neutral oxygen vacancies was 0.8 eV off; those tests had no larger supercell."}, "notes": ["Charges from +1 to −1 were calculated, in a supercell of 80 atoms whose images lie 10.5 Å apart. There, at one mean-value k-point, away from Γ, VASP relaxed twelve defect structures with PBEsol, and then, with r²SCAN, the best at each charge that the defect held. A relaxation stops, often at its first step in the second functional, once it is predicted to gain under 4 meV more in the first or 8 meV in the second, and that gain is counted. One that runs out of steps may have up to 50 meV left. The size correction (after Kumagai and Oba) uses a static permittivity of 5.3 to 6.4 by axis.", "The remaining notes are on the crystal's structure and ground state.", "The gap in r²SCAN is typically 20 to 30% too narrow, by our tests."], "caution": "Some of these results are doubtful; see the notes after them.", "values": {"host_band_gap_eV": 6.61, "stable_charges": [1, -1], "further_charges_may_be_stable": true, "transition_levels": [{"charges": "+1/-1", "above_valence_band_eV": 4.59, "below_conduction_band_eV": 2.02}], "formation_energy_with_fermi_level_at_valence_band_top_eV": {"+1": -1.96, "0": 2.67, "-1": 7.21}, "formation_energy_with_fermi_level_in_mid_gap_eV": 1.34, "growth_for_these_energies": {"favours_the_defect": "most", "chemical_potentials_from_elements_at_0_K_eV": {"O": -4.53, "N": -2.31}, "in_equilibrium_with": ["elemental Si", "solid SiO₂ from the Materials Project"]}, "opposite_growth": {"chemical_potentials_from_elements_at_0_K_eV": {"O": -3.85, "N": -1.03}, "in_equilibrium_with": ["N₂ gas at 1000 K and 1 bar", "solid Si₃N₄ from the Materials Project"], "adds_to_formation_energy_eV": 0.6}, "capture_of_a_carrier": {"charge_before": -1, "captures": "hole", "zero_phonon_line_eV": 4.55, "relaxation_energy_eV": 1.32, "mean_phonon_energy_meV": 75, "huang_rhys_factor": 17.7, "classical_barrier_to_nonradiative_capture_eV": 1.96, "emission_peak_if_radiative_eV": 3.22, "emission_width_at_300_K_eV": 0.78}}, "structure": {"cell": {"a": 8.885, "b": 5.501, "c": 4.856}, "sites": [["Si", "8b", 0.1768, 0.1506, 0], ["O", "4a", 0, 0.2108, 0.0513], ["N", "8b", 0.2183, 0.1241, 0.6552]], "relaxed_in": "r²SCAN", "starting_structure": "a measured one from the Crystallography Open Database"}, "ground_state": {"method": "r²SCAN", "program": "our DFT code", "energy_above_hull_meV_per_atom": 0, "magnetic_order": "none"}, "notes_on_the_results": {"notes": ["Aligned by the mean electrostatic potential, HSE06's valence-band top lies 0.71 eV below r²SCAN's, and its conduction-band bottom 0.27 eV above r²SCAN's, whose gap is 5.63 eV with the supercell's settings. Unless it is said below, a deep level stays put while those edges move, so its depth changes by that edge's shift.", "With r²SCAN, VASP also relaxed the states that are stable or nearly so in a larger supercell, of 160 atoms whose images lie 13.2 Å apart, and corrected them likewise. That changed their energies by −0.03 eV at +1, −0.05 eV at 0 and −0.05 eV at −1. The results include those changes, while the structures, the relaxation that follows a capture and any other state's energy are the first cell's. Counting from the valence-band top, the first cell alone gave (+1/−1) at 4.59 eV.", "The level (+1/−1) takes more than one electron at once, but there the charge 0 lies 0.04 eV higher, so near that a negative U isn't shown.", "At a charge of +1, it has 3 Si at 1.77 to 1.80 Å, where N had 3 Si at 1.72 Å. At a charge of −1, it has 2 Si at 1.62 Å, where N had 3 Si at 1.72 Å, and one Si atom has moved 1.3 Å away from the defect's site.", "At a charge of −1 the defect can capture a hole from the valence-band top, which frees 4.55 eV. The atoms then move, by 2.2 amu^½ Å in mass-weighted distance, and give 1.32 eV to phonons, so the emission peaks at 3.22 eV. Of that relaxation, 0.26 eV is the correction for the cell's size, mostly for the ions' polarisation beyond it. The motion and its forces are only those within the cell. By the forces that set off that motion, the phonons' mean energy is 75 meV, and so the Huang–Rhys factor is 18. That makes the band 0.74 eV wide at half its height in the cold, and 0.78 eV at 300 K. The two states' parabolas cross 2.0 eV up, which is the classical barrier to capture without light. Any error in HSE06's gap passes into these energies. This capture is at the level (0/−1), 4.55 eV above the valence-band top and 2.06 eV below the conduction-band bottom. That isn't among the levels above, since the state at a charge of 0 misses being stable by 0.04 eV where it comes nearest. In that state, with one unpaired electron and 54% of the atoms' spin on one Si, it has 2 Si at 1.64 Å, where N had 3 Si at 1.72 Å, and one Si atom has moved 1.0 Å away from the defect's site. Stiff modes rule the phonons' mean energy, so the Huang–Rhys factor is a lower bound. The hole is taken from its band's edge, though by this method it first traps itself in this crystal, by 0.26 eV, which would lower the zero-phonon line by as much. In our tests in GaN, this method's emission peaks were 0.15 to 0.9 eV too low.", "N₂ and O₂ are taken as no richer than at 1000 K and 1 bar, and all else is at 0 K. With the Fermi level less than 1.96 eV above the valence-band top its energy is below zero, so it would form until it had pushed the Fermi level back.", "Only the nearest neighbours are listed, so longer bonds may be left out. HSE06 often makes so wide a gap too narrow, by a few tenths of an eV or, in the widest, by over 2 eV, so levels may lie further from one edge or both than is given, and one just inside the true gap may be missed. The edges' error also passes into the formation energies of charged states, and of those with a shallow or localised carrier."]}, "run_times": {"this_property": ["Our DFT code, r²SCAN single point (10 atoms, 72 k-points): 4 s on 4 vCPUs (AMD EPYC).", "Our DFT code, HSE06 single point with band energies (10 atoms, 60 k-points, bands at 2 k-points): 28 s on 16 vCPUs (AMD EPYC).", "Our DFT code, r²SCAN single point with band energies (10 atoms, 180 k-points, bands at 4 k-points): 5 s on 4 vCPUs (AMD EPYC).", "Our DFT code, r²SCAN DFPT Γ-point phonons, permittivity and Born charges with their ground state (10 atoms, 72 k-points, further k-points of its own for the field's response): 14 s on 16 vCPUs (AMD EPYC).", "pydefect, finite-size charge corrections, 13 runs: 2 to 3 s each on 4 vCPUs (Intel Xeon), summing to 27 s.", "Its runs, timed or not, include those on the perfect crystal, and any on an element, but not those behind its hull of competing phases."]}}